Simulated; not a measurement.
{"formula": "KAs4O6At", "space_group": "P6/mmm", "property": "spin–orbit splittings at the band edges", "method": {"name": "r²SCAN with spin–orbit coupling", "program": "dft", "known_error": "In our tests on 11 semiconductors with no atom heavier than tellurium, r²SCAN's split-off energies were typically 5% under the measured ones (in Carrier and Wei, arXiv:cond-mat/0403409), while its gaps are usually too narrow, and its spin splittings have had only one test against measurement (Sakano et al., arXiv:1205.3005)."}, "notes": ["The bands, and so the gap, were made self-consistent with spin–orbit coupling, with no atom moved.", "The crystal has an inversion, which with time reversal keeps every level twofold, so no band's spins are split.", "The remaining notes are on the crystal's structure and ground state.", "Nearly all the compounds of At from which the hull is built are copies of like elements' compounds, so a missing competing phase is likelier than usual.", "Spin–orbit coupling, left out unless a result names it, is strong in At. In our r²SCAN tests it raised four astatides' formation energies by 0.2 eV per At atom, lowered KAtF₄'s by as much, and narrowed the astatides' gaps by up to 0.9 eV.", "The gap in r²SCAN+rVV10 is typically 20 to 30% too narrow, by our tests.", "With spin–orbit coupling a gap in r²SCAN+rVV10 is usually too narrow, so it needn't be nearer the real one than the gap without."], "structure": {"cell": {"a": 5.281, "c": 9.143}, "sites": [["K", "1a", 0, 0, 0], ["As", "4h", "1/3", "2/3", 0.2797], ["O", "6i", 0.5, 0, 0.173], ["At", "1b", 0, 0, 0.5]], "relaxed_in": "r²SCAN+rVV10", "starting_structure": "a guess, made by putting other elements into another crystal's structure, with its cell estimated from like compounds, by learned potentials and a fit to DFT's volumes"}, "values": {"r²SCAN_gap_without_the_coupling_eV": 2.75, "r²SCAN_gap_with_the_coupling_eV": 2.52, "valence_top_at": "L", "conduction_bottom_at": "Γ", "valence_spin_splitting_meV": 0, "valence_spin_splitting_coefficient_α_eV_Å": 0, "conduction_spin_splitting_meV": 0, "conduction_spin_splitting_coefficient_α_eV_Å": 0}, "ground_state": {"method": "r²SCAN+rVV10", "program": "dft", "energy_above_hull_meV_per_atom": 0, "magnetic_order": "none"}, "notes_on_the_results": {"notes": ["Without the coupling, the valence edge at L has three levels within 1.59 eV. With it, the second pair of levels there lies 1.20 eV lower than the first, and the third 2.19 eV lower. The closest fit to one threefold level has a split-off energy of 1.20 eV. That doesn't count as a value, since levels so far apart may be unrelated, and fit by chance.", "Without the coupling, the conduction edge at Γ has three levels within 105 meV. With it, the second pair of levels there lies 73 meV higher than the first, and the third 132 meV higher. The closest fit to one threefold level has a split-off energy of 62 meV. That doesn't count as a value, since the fit misses one of the levels by 19 meV."]}, "run_times": {"this_property": ["r²SCAN single point, 2 runs (12 atoms): 8 s (75 k-points) and 15 s (196 k-points) on 4 vCPUs (Intel Xeon).", "r²SCAN single point with band energies, 3 runs (12 atoms, 75 k-points): from 9 s (bands at 9 k-points) to 23 s (bands at 49 k-points) on 4 vCPUs (Intel Xeon), summing to 46 s.", "r²SCAN+SOC single point with band energies (12 atoms, 75 k-points, with a search for the band edges over many further k-points): 2.2 min on 16 vCPUs (Intel Xeon).", "Together these used 39 vCPU-minutes."]}}